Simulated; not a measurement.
{"formula": "KCoZrS3", "space_group": "P2_1/m", "property": "band gap", "method": {"name": "HSE06, without phonons or spin–orbit coupling", "program": "dft", "known_error": "In our tests on 44 magnetic insulators of 3d metals, HSE06 missed the measured gap, mostly an edge of absorption, by 0.7 eV on average, and was usually too wide."}, "notes": ["HSE06 can open a false gap in a magnetic chalcogenide, pnictide or intermetallic compound of V, Cr, Fe, Co or Ni that is really a metal, or make a real gap far too wide: in one of our tests three times the measured one.", "Coordinates of k are in the reciprocal axes of the conventional cell.", "The remaining notes are on the crystal's structure and ground state.", "r²SCAN's large moments can open a gap in a chalcogenide or pnictide of Fe, Co or Ni that is really a metal, as FeSe is, though a real gap may also be over twice as wide.", "r²SCAN can choose the wrong magnetic order, or give one to a crystal that really has none."], "values": {"band_gap_eV": 1.04, "gap_type": "indirect", "valence_top_at": "Γ", "conduction_bottom_at": "zone-boundary point k = (0, 0, 0.5)", "least_direct_gap_eV": 1.16, "least_direct_gap_at": "zone-boundary point k = (0, 0, 0.5)"}, "structure": {"cell": {"a": 8.527, "b": 3.707, "c": 9.134, "beta": 111.44}, "sites": [["K", "2e", 0.2213, 0.25, 0.2454], ["Co", "2e", 0.0808, 0.25, 0.6048], ["Zr", "2e", 0.6871, 0.25, 0.1642], ["S", "2e", 0.1166, 0.25, 0.864], ["S", "2e", 0.5338, 0.25, 0.8519], ["S", "2e", 0.7898, 0.25, 0.4613]], "relaxed_in": "r²SCAN", "starting_structure": "a calculated one from the Alexandria database"}, "ground_state": {"method": "r²SCAN", "program": "dft", "energy_above_hull_meV_per_atom": 0, "band_gap_eV": 0.54, "magnetic_order": "antiferromagnetic"}, "notes_on_the_results": {"notes": ["The remaining notes are on the crystal's structure and ground state.", "Against the structure on which the magnetic orders were first compared, the lowest one's relaxation shifts atoms by up to 0.09 Å."]}, "run_times": {"this_property": ["HSE06 single point with band energies, 2 runs (12 atoms, 36 k-points, bands at 6 k-points, spin-polarised): 41 s to 1.9 min each on 16 vCPUs.", "PBEsol+U single point, 2 runs (12 atoms, 12 k-points, spin-polarised): 13 to 14 s each on 4 vCPUs (Intel Xeon).", "PBEsol+U search for the lowest filling of the orbitals (12 atoms, 12 k-points, spin-polarised, light settings): 55 s on 4 vCPUs (Intel Xeon).", "Together these used 48 vCPU-minutes."]}}